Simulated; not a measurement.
{"formula": "NaAcOsO6", "space_group": "P312", "property": "orbital make-up of the electronic states", "method": {"name": "r²SCAN, with Löwdin's projections of the states", "program": "our DFT code", "known_error": "In our tests on 61 crystals, our DFT code and VASP agreed within 0.05 eV on a centre and 1 point on a share nine times in ten, but another choice of orbitals often changes a share by 10 to 60% of itself, and typically moves a centre by 0.1 eV, or by 0.3 for an early metal's d and 0.7 for a metal's p."}, "notes": ["Our DFT code projects the states on free atoms' orbitals, made orthogonal by Löwdin's method, and our own script averages over energy, so counts and shares are approximate.", "A shell's centre is the mean energy of the middle 80% of its filled states, over all its element's atoms, and its marks are the means around their 10% and 90% points. Its count includes its share of the bonds, so a formally empty shell has one too.", "What a shell has below the lowest energy that is counted, as in the 2s bands of N, O and F, is left out, so its count can be short.", "Energies are from the valence-band top, and states are counted down to −12 eV. A shell may have gaps between its marks, so its centre is a mean and needn't be a level. Weight in a distant band can pull a mark far out, and the centre too.", "The shares of the highest filled and the lowest empty state are means over any states that are degenerate with them. Those within 0.3 eV can differ, since a flatter band nearby can outweigh that state.", "The rest of the states lies in shells that aren't named, such as most elements' outer s, or in no orbital, as between the atoms. Most metals' empty p shells aren't projected on, so their neighbours' counts and shares take in part of that weight.", "The d shell of Ac is wide enough to take in part of the neighbours' states, so its weight in the filled states can be too high.", "The f shell of Ac is empty in the free atom, so its count is mixed in from other states, and its weight in the filled states depends much on the projection.", "These states are calculated without spin–orbit coupling, which would split Os 5d.", "The remaining notes are on the crystal's structure and ground state.", "The gap in r²SCAN is typically 20 to 30% too narrow, by our tests."], "values": {"filled_shells": {"Ac 6d": {"electrons_per_atom": 0.9, "centre_eV": -2.57, "lower_mark_eV": -5.7, "upper_mark_eV": -0.6}, "Ac 5f": {"electrons_per_atom": 0.4, "centre_eV": -1.92, "lower_mark_eV": -5.3, "upper_mark_eV": -0.3}, "Os 5d": {"electrons_per_atom": 4.5, "centre_eV": -5.4, "lower_mark_eV": -5.8, "upper_mark_eV": -5.1}, "O 2p": {"electrons_per_atom": 4.7, "centre_eV": -1.91, "lower_mark_eV": -5.4, "upper_mark_eV": -0.2}}, "shares_within_0.3_eV_of_the_valence_band_top_percent": {"O 2p": 96, "Ac 6d": 1, "Ac 5f": 1, "the rest": 1}, "shares_within_0.3_eV_of_the_conduction_band_bottom_percent": {"Os 5d": 45, "O 2p": 41, "Ac 6d": 11, "Ac 5f": 1, "the rest": 3}, "shares_of_the_highest_filled_state_percent": {"O 2p": 96, "the rest": 4}, "shares_of_the_lowest_empty_state_percent": {"Os 5d": 47, "O 2p": 35, "Ac 6d": 13, "Ac 5f": 1, "the rest": 3}}, "structure": {"cell": {"a": 5.51, "c": 5.111}, "sites": [["Na", "1a", 0, 0, 0], ["Ac", "1d", "1/3", "2/3", 0.5], ["Os", "1e", "2/3", "1/3", 0], ["O", "6l", 0.393, 0.0595, 0.7918]], "relaxed_in": "r²SCAN", "starting_structure": "a calculated one from the Alexandria database"}, "ground_state": {"method": "r²SCAN", "program": "our DFT code", "energy_above_hull_meV_per_atom": 22, "magnetic_order": "none"}, "run_times": {"this_property": ["Our DFT code, r²SCAN single point with density of states (9 atoms, 180 k-points, 1,584-point k-mesh for the density of states): 23 s on 16 vCPUs (Intel Xeon)."]}}